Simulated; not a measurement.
{"formula": "KEu(NH2)3", "space_group": "P2_1/c", "property": "electric field gradients and quadrupole couplings", "method": {"name": "r²SCAN", "program": "dft", "known_error": "In our tests on 74 crystals, none a known magnet or with a U, 83 quadrupole couplings lay typically 10% from the measured ones, but small ones can be far off, and in four salts with nearly degenerate d orbitals Fe's Mössbauer splittings were mostly 1.6 to 3 times too large."}, "notes": ["The gradients are for atoms at rest. Vzz is the tensor's principal value of largest size. A coupling is the size of eQVzz/h, for the isotope's tabulated quadrupole moment Q (Stone, IAEA, INDC(NDS)-0833, 2021). A site's number counts its element's sites in the structure's order.", "Spin–orbit coupling is left out, which can move the gradients at and beside Eu. In our tests it moved some heavy elements' by next to nothing, and Bi's in Bi₂Se₃ by over half.", "We haven't compared a gradient at Eu with measurement, so the known error doesn't cover it.", "The gradients are those of the magnetic state, whose order, uneven filling of the orbitals or slight distortion can give a site a gradient or an asymmetry that the structure's symmetry forbids. Where it makes a site's atoms differ, the largest is given. An NQR line leaves out the hyperfine field of that order, which would split it.", "Our tests had no ²H, and no ¹⁴N in a molecule. Where water or a CH₃, NH₃ or NH₄ group turns, a measured coupling is an average, and can be far smaller.", "The remaining notes are on the crystal's structure and ground state.", "r²SCAN can make the volume of a compound of divalent Eu 5% too small.", "r²SCAN can choose the wrong magnetic order in a metal."], "caution": "Some of these results are doubtful; see the notes after them.", "structure": {"cell": {"a": 6.927, "b": 11.609, "c": 7.013, "beta": 109.49}, "sites": [["K", "4e", 0.2387, 0.0853, 0.1037], ["Eu", "4e", 0.357, 0.7378, 0.5909], ["N", "4e", 0.1183, 0.6503, 0.7623], ["N", "4e", 0.3094, 0.5859, 0.3153], ["N", "4e", 0.3718, 0.178, 0.5461], ["H", "4e", 0.0112, 0.1992, 0.7637], ["H", "4e", 0.0893, 0.5816, 0.8401], ["H", "4e", 0.1563, 0.5841, 0.2316], ["H", "4e", 0.2224, 0.1704, 0.5386], ["H", "4e", 0.354, 0.5059, 0.2855], ["H", "4e", 0.4163, 0.0933, 0.5548]], "relaxed_in": "r²SCAN", "starting_structure": "a guess, made by putting other elements into another crystal's structure, and relaxing or resizing it with learned potentials"}, "values": {"sites": {"K": {"Vzz_1e21_V_per_m2": -1.52, "asymmetry": 0.35, "isotope": "39K", "quadrupole_coupling_size_MHz": 2.21, "highest_NQR_line_MHz": 1.13}, "Eu": {"Vzz_1e21_V_per_m2": -13.5, "asymmetry": 0.76, "isotope": "151Eu", "quadrupole_coupling_size_MHz": 294, "highest_NQR_line_MHz": 80.8}, "N1": {"Vzz_1e21_V_per_m2": -7.06, "asymmetry": 0.88, "Vzz_axis": "at 88° to the line to its nearest atom, an H", "isotope": "14N", "quadrupole_coupling_size_MHz": 3.49, "highest_NQR_line_MHz": 3.39}, "N2": {"Vzz_1e21_V_per_m2": -7.12, "asymmetry": 0.87, "Vzz_axis": "at 89° to the line to its nearest atom, an H", "isotope": "14N", "quadrupole_coupling_size_MHz": 3.52, "highest_NQR_line_MHz": 3.4}, "N3": {"Vzz_1e21_V_per_m2": -6.92, "asymmetry": 0.88, "Vzz_axis": "at 89° to the line to its nearest atom, an H", "isotope": "14N", "quadrupole_coupling_size_MHz": 3.42, "highest_NQR_line_MHz": 3.32}, "H1": {"Vzz_1e21_V_per_m2": 3.69, "asymmetry": 0.1, "isotope": "2H", "quadrupole_coupling_size_MHz": 0.255, "highest_NQR_line_MHz": 0.197}, "H2": {"Vzz_1e21_V_per_m2": 3.75, "asymmetry": 0.11, "isotope": "2H", "quadrupole_coupling_size_MHz": 0.259, "highest_NQR_line_MHz": 0.202}, "H3": {"Vzz_1e21_V_per_m2": 3.7, "asymmetry": 0.11, "isotope": "2H", "quadrupole_coupling_size_MHz": 0.256, "highest_NQR_line_MHz": 0.199}, "H4": {"Vzz_1e21_V_per_m2": 3.76, "asymmetry": 0.13, "isotope": "2H", "quadrupole_coupling_size_MHz": 0.26, "highest_NQR_line_MHz": 0.203}, "H5": {"Vzz_1e21_V_per_m2": 3.74, "asymmetry": 0.11, "isotope": "2H", "quadrupole_coupling_size_MHz": 0.258, "highest_NQR_line_MHz": 0.201}, "H6": {"Vzz_1e21_V_per_m2": 3.7, "asymmetry": 0.11, "isotope": "2H", "quadrupole_coupling_size_MHz": 0.255, "highest_NQR_line_MHz": 0.198}}}, "ground_state": {"method": "r²SCAN", "program": "dft", "energy_above_hull_meV_per_atom": 0, "magnetic_order": "ferromagnetic", "kind_of_order_is_decided_in_this_method": false}, "notes_on_the_results": {"notes": ["By Löwdin's projections, N1's p orbital along the axis of Vzz holds 1.74 electrons, and the two across it 1.36 each on average; N2's p orbital along the axis of Vzz holds 1.74 electrons, and the two across it 1.35 each on average; N3's p orbital along the axis of Vzz holds 1.74 electrons, and the two across it 1.36 each on average. These counts move charge from anions to cations, so they compare only between sites with like neighbours, and to about 0.03 electron. In our tests such counts followed large changes of a gradient, but not always those of about 10%.", "At K, Eu, H1, H2, H3, H4, H5 and H6, a coarser mesh of k-points may change the gradient by up to a quarter, or by 0.04 × 10²¹ V/m² where it is small.", "Where the asymmetry is near 1, Vzz's sign and axis say little.", "The remaining notes are on the crystal's structure and ground state.", "The crystal's relaxation began in space group P2_1 with 44 atoms in the primitive cell, and ended within 0.03 Å of the higher symmetry of space group P2_1/c.", "The magnetic order is undecided, since the lowest states are too close to rank with confidence.", "r²SCAN puts europium's filled 4f states too high, which often closes a gap, and then makes its magnetic order unreliable. In that functional the crystal's electrons nearly fill whole bands, so the real one may well be a semiconductor."]}, "run_times": {"this_property": ["r²SCAN single point with electric field gradients, 2 runs (44 atoms, spin-polarised): 86 s (108 k-points) and 2.2 min (224 k-points) on 16 vCPUs (Intel Xeon).", "r²SCAN single point (44 atoms, 180 k-points, spin-polarised): 3.1 min on 16 vCPUs (Intel Xeon).", "Together these used 1.8 vCPU-hours."]}}